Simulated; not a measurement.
{"reaction": "AgCp + H2O → Ag(OH) + CpH", "what": "Exchange of Cp in (cyclopentadienyl)silver with H2O, in the gas", "ligands": {"Cp": "cyclopentadienyl", "OH": "hydroxo"}, "about": "Each species is calculated as one uncharged molecule in vacuum, in its lowest form found, whatever its form in a real solid, liquid or vapour. Molecules are chosen to fill series, and some have never been made.", "series": ["Exchange of Cp in MCp with H2O, in the gas", "Exchange of X in AgX with H2O, in the gas"], "method": {"program": "The DFT code, in Gaussian basis sets, with all electrons and scalar relativity (X2C).", "structures": "Shapes, conformers and spins were searched with the learned potential OrbMol-v2. The lowest few of each spin were then relaxed in PBE0-D3(BJ), which also gave the harmonic vibrations. That used x2c-TZVPPall on C and H, and the energies' basis on other atoms.", "energies": "Single points on those structures, each with a search for lower electronic states, in x2c-TZVPPall (quadruple zeta from K on) with added diffuse functions, and with no counterpoise correction. Open shells are unrestricted, and so is a singlet where that lowers it. Each species has the spin that is lowest in ωB97M-V, which is the main method. ωB97M(2) is a double hybrid. Its second-order term can fail badly for a partly filled d shell, above all in the first row.", "CCSD(T)": "On restricted Hartree–Fock orbitals, in x2c-TZVPPall, plus MP2's change on going to x2c-QZVPPall with added diffuse functions. Hf to Hg instead have cc-pwCVTZ-PP and cc-pwCVQZ-PP, with core potentials. The valence is correlated, with any shells just under it, and the rest is frozen. It isn't extrapolated to a complete basis.", "thermal_terms": "An ideal gas at 1 bar, of rigid rotors with PBE0-D3(BJ)'s unscaled harmonic vibrations. The entropy of modes under about 100 cm⁻¹ is damped by Grimme's formula. Only one conformer counts, so entropies and free energies of floppy molecules are rough. All the methods share these terms, and the spin–orbit shift.", "charges_and_bond_orders": "Intrinsic charges and spin populations come from the DFT code's own form of intrinsic atomic orbitals, and bond orders are Wiberg–Mayer indices in similar orbitals.", "spin_orbit_coupling": "Its shift is that of self-consistent two-component PBE0, in a triple-zeta basis with spin–orbit core potentials on heavy atoms. A light degenerate radical has its first-order lowering instead, and a free F, Cl or Br atom has its hydride's shift plus that lowering (an atom's from the DFT code's built-in PBE atom)."}, "check_against_measurements": "This reaction counts as unchecked, as the check had too few cases like it. On 30 measured exchange enthalpies (nearly all the mean, per ligand, of replacing all of a centre's halides, methyls or hydrides with HF or water), ωB97M-V is off by a mean of 5 kJ/mol (11%), and passes the marks that were set beforehand.", "check_of_the_search": "Of 139 random reactions that were searched again, with 2.5 times the effort and other random starts, 0 of 263 species and 2 of 32 saddles came out over 4 kJ/mol lower. The largest fall in a barrier was 41 kJ/mol (13%). The reaction enthalpies moved by a mean of 0.1 kJ/mol (0.04%). That leaves out 1 whose repeat hadn't ended.", "products_less_reactants": {"enthalpy_at_298_K_kJ_per_mol": {"ωB97M-V": 58.3, "PBE0-D3(BJ)": 74.0, "r²SCAN-D4": 70.7, "ωB97M(2)": 63.2, "CCSD(T)": 69.4}, "agreement": "The 5 values agree on its sign. They span 16 kJ/mol, or 27% of ωB97M-V's.", "its_parts_kJ_per_mol": {"ωB97M-V electronic energy": 58.7, "spin–orbit shift": 0.2, "PBE0-D3(BJ) zero-point energy": 2.8, "heating to 298 K": -3.4}, "PBE0-D3(BJ)_entropy_at_298_K_J_per_mol_K": 5, "ωB97M-V_Gibbs_energy_at_1_bar_kJ_per_mol": {"298 K": 57, "500 K": 55, "700 K": 53}, "D3(BJ)_dispersion's_part_of_PBE0's_value_kJ_per_mol": 6.1}, "barrier": {"path": "One step, in the reactant's spin, in which one molecule of the co-reactant binds to the centre, and passes a hydrogen to the leaving ligand's donor atom. No other mechanism was searched, and one may be faster. Any complex of the two reactants isn't calculated here. Where a Lewis acid meets a base such as NH3 or H2O, the barrier from their complex can be higher by 100 kJ/mol or more.", "search": "It's the lowest found in 16 tries with the learned potential OrbMol-v2, refined in PBE0-D3(BJ). Only the potential's own saddle, which lies close by, was followed downhill to both sides.", "check_against_measurements": "This kind of step is unchecked, as the check had no such case. A check on 9 measured activation energies (of β-hydride elimination from alkyls of B, Al and Ga, and of the decay of SiH4, Si2H6 and GeH4) missed its marks, as only 5 gave a saddle in PBE0. With ωB97M-V added for such saddles, 9 of the same cases give one, and ωB97M-V is off by a mean of 10 kJ/mol (6.3%), and most on Si2H6, whose saddle lies under its products. Its changes between like molecules are 83% off, and too few are clear for a verdict.", "notes": ["In enthalpy the saddle lies below the separate products, so parting those takes more than this barrier."], "from_the_separate_reactants_to_the_saddle_without_tunnelling": {"enthalpy_at_298_K_kJ_per_mol": {"ωB97M-V": 11.5, "PBE0-D3(BJ)": 17.2, "r²SCAN-D4": 4.3, "ωB97M(2)": 12.4, "CCSD(T)": 21.3}, "agreement": "The 5 values agree on its sign. They span 17 kJ/mol, or 148% of ωB97M-V's.", "its_parts_kJ_per_mol": {"ωB97M-V electronic energy": 19.7, "spin–orbit shift": -0.3, "PBE0-D3(BJ) zero-point energy": -2.2, "heating to 298 K": -5.8}, "PBE0-D3(BJ)_entropy_at_298_K_J_per_mol_K": -156, "ωB97M-V_Gibbs_energy_at_1_bar_kJ_per_mol": {"298 K": 58, "500 K": 89, "700 K": 120}, "D3(BJ)_dispersion's_part_of_PBE0's_value_kJ_per_mol": -7.4}, "saddle_in_PBE0-D3(BJ)": {"imaginary_wavenumber_cm⁻¹": 653, "breaking": [{"bond": "O–H", "length_Å": 1.464, "order": 0.27}, {"bond": "Ag–C", "length_Å": 2.982, "order": 0.0}], "forming": [{"bond": "C–H", "length_Å": 1.255, "order": 0.56}, {"bond": "Ag–O", "length_Å": 2.141, "order": 0.37}], "moving_hydrogen's_intrinsic_charge_e": 0.28, "centre's_intrinsic_charge_e": 0.73, "atoms_Å": "Ag 0.000 0.000 0.000; C -0.107 2.888 0.736; C -0.859 1.859 1.447; C 0.033 1.067 2.156; C 1.355 1.641 2.008; C 1.262 2.746 1.219; H -0.550 3.868 0.582; H -1.934 1.750 1.430; H -0.234 0.264 2.832; H 2.257 1.239 2.448; H 2.087 3.370 0.906; O -0.072 1.474 -1.551; H -0.044 2.406 -0.421; H 0.705 1.544 -2.108"}}, "rates": {"method": "Transition-state theory for this one path, with no tunnelling or recrossing, for a free precursor molecule in 100 Pa of the co-reactant. It's capped where the step or its reverse would outrun the collisions of hard spheres 5 Å across. Where the two bind by over about 90 kJ/mol, most of the precursor can be held as their complex, and reacts more slowly than this. It's the forward rate alone, in the high-pressure limit, so a small molecule at a reactor's pressure can be far slower, and a surface far faster. The rates aren't checked against measurements, and an error of 10 kJ/mol changes one 8-fold at 300 °C. The methods share their entropies, whose error can be tenfold too, and isn't in the spread.", "200 °C": {"log10_of_the_rate_per_s": {"ωB97M-V": 0.6, "PBE0-D3(BJ)": -1.0, "r²SCAN-D4": -0.7, "ωB97M(2)": 0.2, "CCSD(T)": -0.5}, "spread_across_methods_in_powers_of_ten": 1.6, "in_ωB97M-V": {"set_by": "the saddle", "ΔH_kJ_per_mol": 11, "log10_of_the_prefactor_of_exp(−ΔH/RT)_per_s": 1.9}}, "300 °C": {"log10_of_the_rate_per_s": {"ωB97M-V": 0.9, "PBE0-D3(BJ)": 0.4, "r²SCAN-D4": 0.7, "ωB97M(2)": 0.8, "CCSD(T)": 0.0}, "spread_across_methods_in_powers_of_ten": 0.9, "in_ωB97M-V": {"set_by": "the saddle", "ΔH_kJ_per_mol": 12, "log10_of_the_prefactor_of_exp(−ΔH/RT)_per_s": 2.0}}, "400 °C": {"log10_of_the_rate_per_s": {"ωB97M-V": 1.2, "PBE0-D3(BJ)": 0.7, "r²SCAN-D4": 1.6, "ωB97M(2)": 1.1, "CCSD(T)": 0.4}, "spread_across_methods_in_powers_of_ten": 1.2, "in_ωB97M-V": {"set_by": "the saddle", "ΔH_kJ_per_mol": 13, "log10_of_the_prefactor_of_exp(−ΔH/RT)_per_s": 2.1}}}, "species": [{"species": "AgCp", "name": "(cyclopentadienyl)silver", "formula": "C5H5Ag", "spin": "singlet", "spins_tried": ["singlet", "triplet"], "starts_relaxed": {"by the learned potential": 30, "by DFT, until clearly higher": 3}, "in_PBE0-D3(BJ)": {"bonds_to_the_centre": [{"ligand": "Cp", "count": 1, "binds": "by 1 of its 5 possible donor atoms", "distances_Å": {"Ag–C": [2.159, 2.746, 2.748, 3.427, 3.427]}, "sum_of_those_bonds'_orders": 0.88, "relaxed_force_constant_N_per_m": 126, "ligand's_intrinsic_charge_e": -0.52}], "centre's_charge_e": {"intrinsic": 0.52, "Bader": 0.37}, "dipole_moment_D": 3.79, "highest_filled_level_eV": -5.67, "orbital_gap_eV": 3.11, "zero_point_energy_kJ_per_mol": 215.2, "entropy_at_298_K_J_per_mol_K": 333, "strongest_harmonic_infrared_bands_[cm⁻¹,km/mol]": [[747, 119], [813, 54], [883, 25], [1003, 42], [1426, 66]], "atoms_Å": "Ag 0.000 0.000 0.000; C -0.358 3.252 1.021; C -1.147 2.152 1.266; C -0.302 1.113 1.825; C 1.033 1.679 1.912; C 0.980 2.962 1.418; H -0.692 4.185 0.588; H -2.216 2.077 1.135; H -0.669 0.354 2.509; H 1.887 1.186 2.352; H 1.818 3.639 1.332"}}, {"species": "H2O", "name": "water", "formula": "H2O", "smiles": "O", "spin": "singlet"}, {"species": "Ag(OH)", "name": "hydroxosilver", "formula": "HAgO", "spin": "singlet", "spins_tried": ["singlet", "triplet"], "starts_relaxed": {"by the learned potential": 14, "by DFT, until clearly higher": 6}, "in_PBE0-D3(BJ)": {"bonds_to_the_centre": [{"ligand": "OH", "count": 1, "distances_Å": {"Ag–O": 2.013}, "bond_order": 0.71, "relaxed_force_constant_N_per_m": 216, "ligand's_intrinsic_charge_e": -0.61}], "centre's_charge_e": {"intrinsic": 0.61, "Bader": 0.56}, "dipole_moment_D": 4.46, "highest_filled_level_eV": -6.87, "orbital_gap_eV": 4.12, "zero_point_energy_kJ_per_mol": 30.9, "entropy_at_298_K_J_per_mol_K": 254, "strongest_harmonic_infrared_bands_[cm⁻¹,km/mol]": [[507, 38], [779, 59], [3886, 35]], "atoms_Å": "Ag 0.000 0.000 0.000; O -0.046 -1.479 1.364; H -0.371 -1.119 2.192"}}, {"species": "CpH", "name": "cyclopentadiene", "formula": "C5H6", "smiles": "C1=CCC=C1", "spin": "singlet"}], "run_times": ["search over shapes, conformers and spins, with the learned potential OrbMol-v2, 4 runs (3 to 11 atoms): 13 to 22 s each on 4 vCPUs (AMD EPYC, Intel Xeon).", "PBE0-D3(BJ) relaxations and vibrations, in the DFT code, 4 runs (3 to 11 atoms): 7 to 388 s each on 4 vCPUs (AMD EPYC).", "single points in four functionals, with PBE0's charges and bond orders, in the DFT code, 4 runs (3 to 11 atoms): 13 to 366 s each on 4 vCPUs (AMD EPYC).", "PBE0 single points without and with spin–orbit coupling, in the DFT code, 5 runs (3 to 14 atoms): 3 to 21 s each on 4 vCPUs (AMD EPYC).", "CCSD(T) in a triple-zeta basis, and MP2 in a quadruple-zeta one, in the DFT code, 2 runs (11 to 14 atoms): 81 to 292 s each on 16 vCPUs (AMD EPYC).", "CCSD(T) in a triple-zeta basis, and MP2 in a quadruple-zeta one, in the DFT code, 2 runs (3 atoms): 3 to 9 s each on 4 vCPUs (AMD EPYC).", "CCSD(T) in a triple-zeta basis, and MP2 in a quadruple-zeta one, in the DFT code (11 atoms): 24 s on 8 vCPUs (AMD EPYC).", "search for the saddle point, with the learned potential OrbMol-v2 (14 atoms): 182 s on 4 vCPUs (AMD EPYC).", "PBE0-D3(BJ) saddle search and vibrations, in the DFT code (14 atoms): 143 s on 8 vCPUs (AMD EPYC).", "single points in four functionals, with PBE0's charges and bond orders, in the DFT code (14 atoms): 339 s on 8 vCPUs (Intel Xeon)."]}